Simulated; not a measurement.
{"material": "amorphous In₉₃Sn₇ oxide", "family": "amorphous oxide semiconductors", "design": {"base": "In", "second": "Sn", "second_percent": 7, "third": null, "third_percent": 0, "fourth": null, "fourth_percent": 0}, "nominal_atomic_percent": {"In": 36.69, "O": 60.55, "Sn": 2.76}, "method": "One cell of this glass, which learned potentials quenched from the melt and DFT then relaxed. One cell's values scatter about the glass's. Springs kept the hot anions from pairing. So fast a quench leaves more disorder than a real glass has, and the composition may really crystallise or unmix. VASP then calculated the cells in r²SCAN+rVV10 at one k-point, without spin. A cell counts as relaxed if no force is over 0.15 eV/Å. A learned potential proposes how the ions follow a strain or a field, and directions in which it slides are pinned. That can leave one cell's modulus a fifth too high. The moduli are Voigt's averages, an upper bound. Neighbours are counted within 1.32 times the cation's usual distance to its three nearest anions, and their means are over the cations. The mean bond length averages each kind of bond's median. The formation energy is from the elements' crystals and molecules, whose runs had their own cutoff and k-meshes, with no correction. The electrons' responses are plain r²SCAN's. ε∞ is from our DFT code, by perturbation theory on a 3×3×3 mesh, with the cells as VASP had relaxed them. The ions' part of κ is VASP's, with Born charges from a finite field at one k-point. The spectrum is VASP's, of independent electrons on a 3×3×3 mesh, with the empty bands raised by HSE06's shift. Tauc's line is fitted where α is 30,000 to 200,000 per cm, and no gap is given where it ends well below the cells' lowest transitions. The index is at 633 nm, from our DFT code's ε∞, with that spectrum's dispersion.", "check_against_measurements": {"summary": "Against measurements on dense films and bulk glasses of oxides and oxynitrides, this method's mean error, and its root-mean-square error in a change, were: density 1% low and 5% (45 cases); Young's modulus 18% low and 21% (29 cases); index 1% high and 3% (34 cases); dielectric constant κ 3% low and 37% (76 cases); Tauc gap 13% low and 23% (31 cases, and 1 with no value). Over amorphous materials of all sorts, they were 1% high and 2% for 50 bond lengths, and 1% high and 13% for 53 coordination numbers. No formation energy or thermal conductivity was compared. Those cases had ε∞ from VASP's finite field at one k-point, so the index and κ with our DFT code's ε∞ haven't been compared with measurements.", "properties": {"density": {"bar": "met", "least_change_taken_as_resolved": "12%"}, "Young's modulus": {"bar": "missed, with an error in a change of 21% (23% among films), against a bar of 11% and 64% for predicting no change", "least_change_taken_as_resolved": "26%"}, "refractive index": {"bar": "missed, with an error in a change of 4.1% among films, against a bar of 3.5% and 19% for predicting no change", "least_change_taken_as_resolved": "7%"}, "dielectric constant κ": {"bar": "missed, with an error in a change of 37% (45% among films), against a bar of 15% and 90% for predicting no change", "least_change_taken_as_resolved": "57%"}, "mean bond length": {"bar": "missed, with an error in a change of 2.7% among films, against a bar of 2% and 22% for predicting no change", "least_change_taken_as_resolved": "4%"}, "mean coordination number": {"bar": "missed, with an error in a change of 13% (15% among films), against a bar of 10% and 69% for predicting no change", "least_change_taken_as_resolved": "17%"}}}, "atoms_in_the_cell": {"In": 36, "O": 60, "Sn": 3}, "density_g_per_cm3": 6.975, "youngs_modulus_gpa": 107.472, "mean_coordination": 5.692, "mean_bond_length_angstrom": 2.152, "formation_energy_ev_per_atom": -1.776, "static_dielectric_constant": 16.507, "refractive_index": 2.229, "bulk_modulus_gpa": 106.965, "shear_modulus_gpa": 40.326, "electronic_dielectric_constant": 4.614, "hse06_gap_between_levels_at_gamma_ev": 2.108, "failures": [], "structure_from_the_learned_potential": {"cubic_cell_side_angstrom": 10.923, "positions_angstrom": {"In": [[5.507, 10.28, 9.184], [2.833, 3.361, 5.326], [6.915, 1.496, 0.836], [4.704, 5.186, 3.452], [7.677, 3.344, 4.347], [4.944, 2.036, 7.592], [7.111, 6.185, 1.17], [3.215, 5.246, 8.236], [2.634, 1.053, 10.536], [8.605, 9.3, 9.252], [6.743, 9.367, 0.984], [1.731, 10.241, 2.733], [0.472, 8.438, 10.723], [6.048, 9.66, 6.268], [8.199, 1.443, 7.263], [10.209, 0.513, 1.13], [9.469, 6.027, 8.157], [4.713, 8.899, 3.396], [1.224, 5.176, 10.874], [4.777, 4.054, 0.166], [10.454, 9.213, 6.116], [3.977, 7.252, 5.988], [0.638, 5.785, 5.789], [2.202, 2.846, 2.29], [0.266, 0.171, 8.592], [7.954, 7.023, 5.084], [4.95, 1.196, 3.368], [2.332, 0.001, 5.815], [2.67, 8.625, 8.483], [6.424, 6.954, 9.057], [10.633, 2.076, 4.681], [3.868, 7.362, 0.468], [8.126, 0.116, 3.795], [1.922, 6.709, 2.855], [9.73, 8.438, 2.897], [0.274, 3.185, 8.02]], "O": [[7.58, 7.854, 10.7], [1.867, 9.989, 9.929], [7.189, 10.712, 10.31], [9.345, 10.471, 7.536], [1.24, 9.745, 7.302], [4.979, 3.968, 8.184], [6.602, 3.053, 10.489], [5.379, 6.042, 10.631], [1.436, 0.936, 1.405], [8.469, 6.736, 2.899], [5.951, 7.935, 5.106], [4.899, 6.472, 7.698], [7.498, 6.27, 7.039], [10.557, 4.594, 9.609], [0.629, 4.012, 1.643], [6.84, 8.846, 8.111], [0.024, 6.784, 3.76], [8.932, 2.054, 0.601], [2.897, 4.338, 10.027], [0.466, 1.467, 6.622], [8.414, 9.939, 2.004], [10.127, 10.31, 10.279], [10.113, 7.812, 9.118], [2.843, 8.546, 1.961], [3.505, 10.609, 3.821], [6.125, 10.546, 4.364], [9.173, 2.475, 8.676], [1.815, 4.95, 4.274], [9.653, 3.912, 3.916], [6.964, 1.9, 3.016], [8.802, 9.109, 4.716], [6.351, 0.468, 7.455], [3.25, 5.598, 1.66], [4.501, 8.577, 9.734], [6.731, 3.002, 6.363], [0.262, 6.627, 1.181], [3.942, 9.341, 6.735], [5.496, 0.074, 1.572], [5.961, 4.625, 1.954], [3.722, 1.549, 6.028], [6.792, 5.2, 4.673], [1.944, 4.092, 7.071], [0.993, 9.733, 4.642], [9.951, 7.196, 6.281], [10.179, 4.572, 6.778], [8.652, 1.585, 5.273], [1.051, 1.856, 9.459], [4.334, 4.975, 5.592], [4.041, 3.091, 3.531], [8.748, 4.849, 1.034], [4.17, 0.895, 9.153], [0.148, 9.365, 1.678], [2.111, 7.128, 10.057], [3.724, 2.358, 0.904], [2.2, 6.887, 7.096], [7.879, 5.315, 9.362], [5.647, 7.84, 1.864], [1.675, 1.97, 4.137], [3.7, 7.11, 3.981], [10.078, 0.71, 3.201]], "Sn": [[8.653, 3.671, 10.272], [10.101, 5.252, 2.461], [6.069, 4.884, 6.686]]}}, "structure_relaxed_by_dft": {"cubic_cell_side_angstrom": 10.906, "positions_angstrom": {"In": [[5.505, 10.263, 9.153], [2.829, 3.355, 5.342], [6.889, 1.471, 0.818], [4.7, 5.183, 3.449], [7.632, 3.338, 4.305], [4.953, 2.046, 7.604], [7.098, 6.171, 1.178], [3.202, 5.269, 8.262], [2.649, 1.048, 10.541], [8.598, 9.292, 9.237], [6.727, 9.328, 0.972], [1.726, 10.23, 2.724], [0.489, 8.421, 10.704], [6.066, 9.648, 6.249], [8.199, 1.443, 7.239], [10.197, 0.514, 1.12], [9.453, 6.019, 8.143], [4.718, 8.899, 3.384], [1.227, 5.159, 10.864], [4.781, 4.031, 0.163], [10.435, 9.197, 6.113], [3.972, 7.257, 5.978], [0.641, 5.786, 5.78], [2.202, 2.859, 2.31], [0.261, 0.188, 8.57], [7.938, 7.015, 5.067], [4.92, 1.196, 3.319], [2.324, 0.008, 5.795], [2.679, 8.624, 8.462], [6.422, 6.94, 9.042], [10.609, 2.082, 4.666], [3.873, 7.345, 0.467], [8.106, 0.116, 3.784], [1.92, 6.713, 2.853], [9.721, 8.441, 2.906], [0.285, 3.186, 8.014]], "O": [[7.582, 7.827, 10.681], [1.881, 9.964, 9.922], [7.181, 10.689, 10.295], [9.322, 10.45, 7.516], [1.244, 9.747, 7.287], [4.967, 3.984, 8.189], [6.585, 3.024, 10.441], [5.365, 6.021, 10.609], [1.438, 0.946, 1.407], [8.456, 6.733, 2.892], [5.941, 7.923, 5.084], [4.878, 6.49, 7.699], [7.48, 6.271, 7.02], [10.542, 4.59, 9.597], [0.618, 4.004, 1.651], [6.841, 8.831, 8.091], [0.021, 6.776, 3.762], [8.911, 2.048, 0.604], [2.891, 4.282, 10.026], [0.438, 1.48, 6.611], [8.388, 9.916, 1.998], [10.12, 10.3, 10.254], [10.105, 7.8, 9.105], [2.831, 8.534, 1.934], [3.49, 10.59, 3.828], [6.103, 10.55, 4.358], [9.178, 2.452, 8.67], [1.807, 4.926, 4.26], [9.62, 3.907, 3.899], [6.943, 1.884, 2.976], [8.769, 9.103, 4.721], [6.35, 0.47, 7.446], [3.232, 5.57, 1.659], [4.507, 8.571, 9.736], [6.71, 3.0, 6.353], [0.268, 6.627, 1.179], [3.952, 9.351, 6.731], [5.455, 0.026, 1.564], [5.961, 4.597, 1.955], [3.688, 1.553, 6.078], [6.771, 5.197, 4.653], [1.946, 4.113, 7.078], [0.976, 9.704, 4.627], [9.93, 7.185, 6.27], [10.165, 4.563, 6.765], [8.622, 1.592, 5.244], [1.081, 1.852, 9.442], [4.319, 4.986, 5.592], [4.049, 3.089, 3.559], [8.735, 4.845, 1.023], [4.195, 0.911, 9.178], [0.148, 9.351, 1.668], [2.131, 7.083, 10.013], [3.756, 2.331, 0.955], [2.185, 6.9, 7.073], [7.856, 5.278, 9.321], [5.638, 7.8, 1.87], [1.682, 1.946, 4.147], [3.687, 7.114, 3.969], [10.067, 0.7, 3.192]], "Sn": [[8.638, 3.656, 10.253], [10.078, 5.25, 2.456], [6.053, 4.882, 6.678]]}}, "run_times": ["r²SCAN response to a field in our DFT code, 4 runs (99 to 101 atoms): 30 to 35 s each on one H100."]}